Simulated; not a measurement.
{"formula": "K2Pb(SO4)2", "space_group": "R-3m", "property": "lattice thermal conductivity", "of": {"temperature_K": 300}, "method": {"name": "the phonons' Boltzmann equation with three-phonon, four-phonon and isotope scattering, and wave-like tunnelling between branches, on forces from r²SCAN", "program": "The DFT code, phono3py 4.13 and FourPhonon 1.3, with our own scripts for the force constants", "known_error": "In our tests near 300 K, some in PBEsol, crystals that were too anharmonic for this method or had imaginary modes came out at 0.3 to 4 times the measured value."}, "notes": ["An element's sites are numbered in the order in which the structure lists them.", "Wavevectors q are in the reciprocal axes of the conventional cell.", "The vibrations are calculated without spin–orbit coupling, which can shift them with such heavy atoms.", "The remaining notes are on the crystal's structure and ground state.", "The gap in r²SCAN is typically 20 to 30% too narrow, by our tests.", "With spin–orbit coupling a gap in r²SCAN is usually too narrow, so it needn't be nearer the real one than the gap without."], "caution": "Some of these results are doubtful; see the notes after them.", "values": {"conductivity_W_per_m_K": null}, "structure": {"cell": {"a": 5.495, "c": 20.831}, "sites": [["K", "6c", 0, 0, 0.2019], ["Pb", "3a", 0, 0, 0], ["S", "6c", 0, 0, 0.4022], ["O", "6c", 0, 0, 0.3315], ["O", "18h", 0.1471, 0.8529, 0.5734]], "relaxed_in": "r²SCAN", "starting_structure": "a measured one from the Crystallography Open Database"}, "ground_state": {"method": "r²SCAN", "program": "dft", "energy_above_hull_meV_per_atom": 0, "magnetic_order": "none"}, "notes_on_the_results": {"notes": ["The conductivity isn't settled, since the calculation gives its phonons a mean width of 15.6% of their frequencies, counting none as over 100%, which is too wide for the method, whose limit is 8%. That width may be the method's error, since the crystal has stiff bonds, with phonons up to 1170 cm⁻¹, and where such bonds swing, as in a molecular ion, this method can overstate four-phonon scattering. Without four-phonon scattering, whose calculated rates are unsure once they are so high, the mean width would be 5.7%. The fitted force constants give no imaginary phonon.", "The solution itself came to 0.63 W/(m K), as a mean over directions. That and the figures below may be far off, and count as no values. In our tests, crystals that were too anharmonic mostly came out at 0.4 to 0.9 times their measured conductivities, but CuI at 4 times. The force constants were fitted to the forces in 88 randomly displaced supercells, with Born charges found by perturbation theory with r²SCAN.", "By direction, the solution came to 0.66 W/(m K) in the plane of a and b, and 0.58 along c.", "The heat capacity is 2.09 MJ/(m³ K). In displacements as large as classical thermal motion's, the cubic forces are 14% of the harmonic ones. The strongest bonds set that figure, which says little of a loosely held atom. Over all the modes, most of which carry little heat, the phonons' widths are on average 15.6% of their frequencies, and would be 5.7% without four-phonon scattering. Four-phonon collisions make 44% of the scattering of those that carry the heat.", "Half of the heat is carried by phonons below 71 cm⁻¹, and nine tenths below 211, in a spectrum that reaches 1170 and whose widest gap runs from 635 to 970. Half is carried by free paths of over 0.64 nm, in modes that hold 4.6% of the heat capacity. Half is carried by phonons that are faster than 1.5 km/s, and half by those that live longer than 0.53 ps. These medians follow whichever modes still carry the heat, so more scattering can raise them.", "By frequency, in steps of 50 cm⁻¹ from zero, the shares of the heat are 42, 16, 20, 11, 3, 0, 0, 0, 3 and 2%, with 4% above 500. By branch, counted from the lowest at each wavevector, the first 6 carry 2, 30, 8, 9, 6 and 5%, and the other 33 together 40%.", "These are the 8 modes with the largest shares of the heat on this mesh of 729 wavevectors, each with its number of equivalent wavevectors, its frequency, speed and lifetime, and their joint share: branch 2 at q = (1/9, 0, 0), ×6, 19 cm⁻¹, 2.4 km/s, 10 ps, 10.6%; branch 3 at q = (0, 0, 1/3), ×2, 22 cm⁻¹, 4.1 km/s, 6.3 ps, 4.1%; branch 2 at q = (0, 1/9, 1/3), ×6, 22 cm⁻¹, 2.2 km/s, 4.4 ps, 3.1%; branch 2 at q = (1/9, 0, 1/3), ×6, 23 cm⁻¹, 2.4 km/s, 3.3 ps, 2.6%; branch 2 at q = (1/9, 1/9, 1/3), ×12, 34 cm⁻¹, 2.1 km/s, 1.9 ps, 1.9%; branch 3 at q = (1/9, 0, 0), ×6, 32 cm⁻¹, 3.7 km/s, 0.56 ps, 1.3%; branch 4 at q = (1/9, 0, 1/3), ×6, 36 cm⁻¹, 3.2 km/s, 0.92 ps, 1.3%; branch 2 at q = (0, 2/9, 1/3), ×6, 37 cm⁻¹, 2.1 km/s, 2.5 ps, 1.2%. The modes nearest Γ also stand for the longer waves that the mesh misses, so their shares, and those of the lowest frequencies, depend on the mesh. The four-phonon rates are sampled at random, so the lifetime and share of a mode that is scattered mostly that way can be far off.", "It would be 46% higher without four-phonon scattering, the same with one isotope of each element, and the same by relaxation times, which treat every collision as resisting the flow. Tunnelling between modes gives 66% of it, or 0.41 W/(m K), which is left out of the shares of the heat above. Our own correction for the longest sound waves, which phono3py's mesh samples poorly, gives 3% of the conductivity. In grains of 100 nm, whose walls scatter every phonon, it is 0.62 W/(m K), or 98% as much. That includes 0.41 W/(m K) of tunnelling, which was calculated again with the walls' scattering added to the modes' widths. Of the heat in those grains, tunnelling aside, half is carried below 78 cm⁻¹ and nine tenths below 214, and the lowest three branches carry 37%. With tunnelling, the conductivity within such a grain is 0.64 W/(m K) along a, 0.64 along b and 0.57 along c. Tunnelling isn't calculated again for the mean values without four-phonon scattering and with one isotope of each element, but is held at 0.41 W/(m K).", "By the fitted force constants, the lowest optical mode at Γ is 28 cm⁻¹, moving the atoms mostly perpendicular to c, with 47% of its kinetic energy on Pb and 38% on O (26% on O1 and 12% on O2); and the lowest mode of the waves that double the cell, at q = (0, 0, 3/2), is 16 cm⁻¹, moving the atoms mostly perpendicular to c, with 87% of its kinetic energy on Pb and 13% on O. Under 40 cm⁻¹ the fit can be off by tens of cm⁻¹, and can hide a weak instability. A mode can be low because its atoms are heavy, so these shares needn't show which atom is held most loosely.", "At 300 K its phonons are strongly damped. Heat then also shifts their frequencies, which is left out, and can change the value by a third or more. The widths and the four-phonon share may be too high, and the conductivity too low, since the crystal has stiff bonds, with phonons up to 1170 cm⁻¹, and where such bonds swing, as in a molecular ion, this method can overstate four-phonon scattering.", "In its harmonic spectrum, by frozen waves, a mode at Γ or on the zone's boundary is too soft, beside the calculation's noise, to be sure of its frequency or that it's real.", "The remaining notes are on the crystal's structure and ground state.", "Learned potentials relaxed some other structures of this formula and put them higher, and DFT didn't calculate them, so one may still be lower."]}, "run_times": {"this_property": ["Drawing of randomly displaced supercells: 2 s on 4 vCPUs (AMD EPYC).", "r²SCAN single point, 48 runs: from 15 s (39 atoms, 2×2×2 k-mesh) to 31 s (65 atoms, 4 k-points) on 4 vCPUs (AMD EPYC), summing to 17 min.", "r²SCAN single point, 44 runs: from 7 s (52 atoms, 2×2×2 k-mesh) to 32 s (65 atoms, 2×2×2 k-mesh) on 16 vCPUs, summing to 8.6 min.", "r²SCAN DFPT permittivity and Born charges with their ground state (13 atoms, 108 k-points, further k-points of its own for the field's response): 16 s on 16 vCPUs (AMD EPYC).", "phono3py and FourPhonon, phonon Boltzmann transport with three-phonon scattering and randomly sampled four-phonon processes, after a fit of force constants to given forces (13 atoms, 729 three-phonon q-points): 4.7 min on 16 vCPUs (AMD EPYC).", "Together these used 4.8 vCPU-hours."]}}